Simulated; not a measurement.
{"formula": "Ag3In2Ga", "space_group": "Cmcm", "property": "electric field gradients and quadrupole couplings", "method": {"name": "r²SCAN", "program": "dft", "known_error": "In our tests on 74 crystals, 83 quadrupole couplings of various elements lay typically 10% from the measured ones, and within 25% four times in five, though small ones can be far off."}, "notes": ["The gradients are for atoms at rest. Vzz is the tensor's principal value of largest size. A coupling is the size of eQVzz/h, for the isotope's tabulated quadrupole moment Q (Stone, IAEA, INDC(NDS)-0833, 2021). A site's number counts its element's sites in the structure's order.", "Spin–orbit coupling is left out, which can move the gradients at and beside In. In our tests it moved some heavy elements' by next to nothing, and Bi's in Bi₂Se₃ by over half."], "caution": "Some of these results are doubtful; see the notes after them.", "values": {"sites": {"Ag1": {"Vzz_1e21_V_per_m2": 8.45, "asymmetry": 0.43}, "Ag2": {"Vzz_1e21_V_per_m2": 5.71, "asymmetry": 0.54}, "In": {"Vzz_1e21_V_per_m2": -8.42, "asymmetry": 0.25, "isotope": "115In", "quadrupole_coupling_size_MHz": 157, "highest_NQR_line_MHz": 26.1}, "Ga": {"Vzz_1e21_V_per_m2": -6.7, "asymmetry": 0.34, "Vzz_axis": "along b", "isotope": "69Ga", "quadrupole_coupling_size_MHz": 27.7, "highest_NQR_line_MHz": 14.1}}}, "structure": {"cell": {"a": 10.14, "b": 8.625, "c": 5.593}, "sites": [["Ag", "4a", 0, 0, 0], ["Ag", "8e", 0.3541, 0, 0], ["In", "8g", 0.174, 0.2113, 0.25], ["Ga", "4c", 0, 0.7258, 0.25]], "relaxed_in": "r²SCAN", "starting_structure": "a calculated one from the Alexandria database"}, "ground_state": {"method": "r²SCAN", "program": "dft", "energy_above_hull_meV_per_atom": 69, "magnetic_order": "none"}, "notes_on_the_results": {"notes": ["By Löwdin's projections, Ga's p orbital along the axis of Vzz holds 0.93 electrons, and the two across it 0.66 each on average. These counts move charge from anions to cations, so they compare only between sites with like neighbours, and to about 0.03 electron. In our tests such counts followed large changes of a gradient, but not always those of about 10%.", "At Ag1, Ag2 and In, a coarser mesh of k-points may change the gradient by up to a quarter, or by 0.04 × 10²¹ V/m² where it is small."]}, "run_times": {"this_property": ["r²SCAN single point with electric field gradients, 2 runs (12 atoms): 15 s (800 k-points) and 20 s (360 k-points) on 16 vCPUs.", "r²SCAN single point (12 atoms, 360 k-points): 12 s on 16 vCPUs (AMD EPYC).", "Together these used 13 vCPU-minutes."]}}